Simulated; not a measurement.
{"formula": "InSnSbSe", "space_group": "R3m", "property": "lattice thermal conductivity", "of": {"temperature_K": 300}, "method": {"name": "the phonons' Boltzmann equation by relaxation times, with three-phonon and isotope scattering but none by electrons, and wave-like tunnelling between branches, on forces from r²SCAN+rVV10", "program": "The DFT code and phono3py 4.13, with our own scripts for the force constants", "known_error": "In our tests near 300 K, some in PBEsol, crystals that were too anharmonic for this method or had imaginary modes came out at 0.3 to 4 times the measured value."}, "notes": ["The crystal is taken as perfectly ordered, and any mixing of its elements on one kind of site, as in a solid solution, would usually lower the conductivity, and greatly if their masses differ widely.", "The supercells' electrons are smeared by 0.2 eV, which weakens any anomaly that comes from the Fermi surface.", "Wavevectors q are in the reciprocal axes of the conventional cell.", "The values leave out spin–orbit coupling."], "caution": "Some of these results are doubtful; see the notes after them.", "values": {"conductivity_W_per_m_K": null}, "structure": {"cell": {"a": 4.888, "c": 18.296}, "sites": [["In", "3a", 0, 0, 0], ["Sn", "3a", 0, 0, 0.4709], ["Sb", "3a", 0, 0, 0.63], ["Se", "3a", 0, 0, 0.1468]], "relaxed_in": "r²SCAN+rVV10", "starting_structure": "a calculated one from the Alexandria database"}, "ground_state": {"method": "r²SCAN+rVV10", "program": "dft", "energy_above_hull_meV_per_atom": 110, "magnetic_order": "none"}, "notes_on_the_results": {"notes": ["The conductivity isn't settled, since the fitted force constants give imaginary phonons, among them one of 14i cm⁻¹ at q = (1/3, 1/3, 0) (in the Brillouin zone of R3m), moving the atoms mostly perpendicular to c, with 66% of its kinetic energy on Se and 25% on Sn, so the crystal may be unstable at 0 K in this method, though the error from the fit or the k-points can be as large in a soft mode.", "With the imaginary modes simply left out, phono3py gives 0.72 W/(m K) at 300 K, as a mean over directions, with principal values from 0.53 to 0.82. That is by relaxation times and tunnelling, and without four-phonon scattering. It may be far off, and counts as no value. In our test in DFT, five real crystals with modes of up to 110i cm⁻¹ came out at 0.3 to 1.9 times their measured conductivities.", "In r²SCAN+rVV10 the crystal has no gap, or one of under 0.1 eV. Heat that electrons carry, which is most of a good metal's, is left out, and so is their scattering of phonons. In our test, InAs, InSb and black phosphorus, whose calculated gaps are under 0.1 eV, came within 13% of their measured conductivities. Cu, TiC and θ-TaN came within 15% of the lattice's part in published calculations that have that scattering, but W was 4 times as high. Al was about 2 to 3.5 times as high as published even without it. TiN, HfN, TaC and NbC, which were checked for their high values, were 4 to 9 times as high as published lattice parts.", "A separate calculation of its harmonic spectrum, by frozen waves, found no imaginary mode at its own wavevectors.", "The remaining notes are on the crystal's structure and ground state.", "Spin–orbit coupling takes the ground state's density of states at the Fermi level from 0.06 to 0.03 per eV per atom."]}, "run_times": {"this_property": ["Drawing of randomly displaced supercells: 1 s on 4 vCPUs (AMD EPYC).", "r²SCAN+rVV10 single point, 154 runs: from 6 s (20 atoms, 3×3×3 k-mesh) to 92 s (32 atoms, 48 k-points) on 16 vCPUs, summing to 49 min.", "phono3py, harmonic phonons, after a fit of force constants to given forces (4 atoms, 3,375 q-points): 7 s on 16 vCPUs (AMD EPYC).", "phono3py, phonon Boltzmann transport by relaxation times with three-phonon scattering, after a fit of force constants to given forces (4 atoms, 3,375 q-points): 96 s on 16 vCPUs (AMD EPYC).", "Together these used 13 vCPU-hours."]}}